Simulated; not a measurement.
{"formula": "HfRhIrGa", "space_group": "I-4m2", "property": "Mössbauer parameters", "of": {"nucleus": "193Ir"}, "method": {"name": "r²SCAN", "program": "dft", "known_error": "These runs use's own PAW data, which differ from the ground state's."}, "notes": ["Spin–orbit coupling is left out, which can move the gradients at and beside Hf and Ir. In our tests it moved some heavy elements' by next to nothing, and Bi's in Bi₂Se₃ by over half."], "structure": {"cell": {"a": 4.204, "c": 6.988}, "sites": [["Hf", "2a", 0, 0, 0], ["Rh", "2c", 0, 0.5, 0.25], ["Ir", "2d", 0, 0.5, 0.75], ["Ga", "2b", 0, 0, 0.5]], "relaxed_in": "r²SCAN", "starting_structure": "a calculated one from the Alexandria database"}, "values": {"sites": {"Ir": {"isomer_shift_mm_per_s": 0.24, "quadrupole_splitting_mm_per_s": 1.52, "Vzz_1e21_V_per_m2": 9.85, "asymmetry": 0, "Vzz_axis": "along c"}}}, "ground_state": {"method": "r²SCAN", "program": "dft", "energy_above_hull_meV_per_atom": 0, "magnetic_order": "none"}, "notes_on_the_results": {"notes": ["The parameters are for atoms at rest. Velocities are for the γ ray of 73 keV. The splitting has the sign of eQVzz, for the ground level's tabulated quadrupole moment Q of +751 mb (Stone, IAEA, INDC(NDS)-0833, 2021).", "By Löwdin's projections in the DFT code, Ir's d orbitals hold 8.04 electrons, and dxy + dx²−y² − (dxz + dyz)/2 − dz² is −0.05, with z along the axis of Vzz. These counts move charge from anions to cations, so they compare only between sites with like neighbours, and to about 0.03 electron. A positive imbalance makes Vzz more positive, but uneven p orbitals, which aren't counted, often outweigh it.", "The isomer shift is against Ir metal, from the density at the nucleus by a straight line that is fitted to the measured shifts of 7 sites. So few sites make the known error itself unsure, and five of them are complex ions, which we calculated in salts of our own choice.", "The remaining notes are on the crystal's structure and ground state.", "The crystal's relaxation began in space group F-43m with 4 atoms in the primitive cell, and didn't keep that symmetry."]}, "run_times": {"this_property": ["r²SCAN single point with electric field gradients (8 atoms, 3,136 k-points): 2.1 min on 4 vCPUs (Intel Xeon).", "r²SCAN single point with electric field gradients on a coarser k-mesh as a check (8 atoms, 1,452 k-points): 28 s on 4 vCPUs (Intel Xeon).", "r²SCAN single point (8 atoms, 1,728 k-points): 2.2 min on 4 vCPUs (Intel Xeon).", "Together these used 19 vCPU-minutes."]}}